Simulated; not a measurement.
{"formula": "C7H7N5O2S", "space_group": "P-1", "property": "band gap under pressure", "method": {"name": "r²SCAN+rVV10, from cells of slightly less and more volume with the shape and atoms relaxed, at 0 K", "program": "dft", "known_error": "In our tests of r²SCAN on nine mostly stiff crystals without moments, the gap's dE/d ln V was on average 1.0 eV from the measured one and its dE/dP 7 meV per GPa, though a soft crystal's error per GPa can be many times that."}, "notes": ["Its molecules, chains or layers are only weakly bound to one another, so the modulus, and any slope per GPa, is rough.", "The remaining notes are on the crystal's structure and ground state.", "In a crystal of molecules, the gap in r²SCAN+rVV10 was typically 35 to 45% narrower than by G₀W₀ in our tests."], "structure": {"cell": {"a": 6.78, "b": 7.105, "c": 10.136, "alpha": 88.13, "beta": 99.82, "gamma": 110.35}, "sites": [["C", "2i", -0.0007, 0.3205, 0.2181], ["C", "2i", 0.0129, 0.2501, 0.0941], ["C", "2i", 0.1528, 0.7724, 0.0123], ["C", "2i", 0.1759, 0.6303, 0.7635], ["C", "2i", 0.3284, 0.7229, 0.9945], ["C", "2i", 0.3399, 0.6518, 0.8712], ["C", "2i", 0.4053, 0.7227, 0.3609], ["H", "2i", 0.1447, 0.8281, 0.1087], ["H", "2i", 0.1492, 0.2097, 0.0823], ["H", "2i", 0.1363, 0.6785, 0.4413], ["H", "2i", 0.1877, 0.5789, 0.6667], ["H", "2i", 0.2842, 0.9268, 0.4127], ["H", "2i", 0.4574, 0.7397, 0.0773], ["H", "2i", 0.4762, 0.6138, 0.8564], ["O", "2i", 0.1233, 0.3576, 0.4762], ["O", "2i", 0.2821, 0.1784, 0.3447], ["N", "2i", 0.1526, 0.1693, 0.7614], ["N", "2i", 0.2649, 0.7787, 0.4093], ["N", "2i", 0.2853, 0.1545, 0.7145], ["N", "2i", 0.4023, 0.542, 0.3334], ["N", "2i", 0.4194, 0.1123, 0.6644], ["S", "2i", 0.2067, 0.3431, 0.3554]], "relaxed_in": "r²SCAN+rVV10", "starting_structure": "a measured one from the Crystallography Open Database"}, "values": {"gap_slope_with_pressure_meV_per_GPa": -89.7, "gap_slope_with_log_volume_eV": 1.12, "least_direct_gap_slope_with_log_volume_eV": 1.31, "hydrostatic_bulk_modulus_GPa": 12.5}, "ground_state": {"method": "r²SCAN+rVV10", "program": "dft", "energy_above_hull_meV_per_atom": 310, "band_gap_eV": 3.91, "magnetic_order": "none"}, "notes_on_the_results": {"notes": ["With 2% less and more volume (steps of 0.02 in ln V), and the shape and atoms relaxed, the pressure changes by +0.27 and −0.23 GPa, which is a bulk modulus of 12.5 GPa. Each 1% of volume changes a by 0.38%, b by 0.20% and c by 0.31%, and the angles too.", "The r²SCAN+rVV10 gap changes by −22 meV when squeezed and by +23 meV when stretched, so dE/d ln V is 1.12 eV and dE/dP is −89.7 meV per GPa.", "The least direct gap changes by −26 meV when squeezed and by +26 meV when stretched, so its dE/d ln V is 1.31 eV and its dE/dP is −104.9 meV per GPa.", "The remaining notes are on the crystal's structure and ground state.", "Its volume ends 7% smaller than in the measured structure from which it began. The calculation leaves out thermal and zero-point expansion."]}, "run_times": {"this_property": ["r²SCAN+rVV10 relaxation in a fixed cell, 11 runs (44 atoms, 90 k-points): from 19 s (5 steps) to 97 s (11 steps) on 16 vCPUs, summing to 10 min.", "r²SCAN+rVV10 single point with band energies, 3 runs (44 atoms, 24 k-points, bands at 48 k-points): 13 to 21 s each on 16 vCPUs (Intel Xeon), summing to 53 s.", "Together these used 3.0 vCPU-hours."]}}